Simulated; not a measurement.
{"formula": "Zn3BeO4", "space_group": "Pmn2_1", "property": "point defect", "of": {"defect": "Be on Zn's site", "site": ["Zn", "4b", 0.2476, 0.3283, 0.4979]}, "method": {"name": "HSE06 supercell at one k-point, with the atoms held where r²SCAN left them after a search in PBEsol, and corrected for its size", "program": "VASP 6.6.1, with our DFT code for the band gap and the permittivities, and pydefect 0.10.1 for the correction"}, "notes": ["VASP then ran HSE06 on one of the defect's structures and on the perfect cell, with the atoms held. Those are the states that were stable in r²SCAN or might become so, and the hybrid hasn't tested any other charge. The valence-band top is the perfect cell's highest level, moved by r²SCAN's step from its k-point to the true top, and the gap of 3.5 eV is HSE06's by our DFT code.", "An electron that might trap itself beside it wasn't sought. Only the nearest neighbours are listed, so longer bonds may be left out.", "The remaining notes are on the crystal's structure and ground state.", "The gap of an oxide of Zn, Cd, In or tetravalent Sn in r²SCAN is often half the real one."], "caution": "Some of these results are doubtful; see the notes after them.", "values": {"host_band_gap_eV": 3.48, "stable_charges": [0], "transition_levels": []}, "structure": {"cell": {"a": 6.163, "b": 5.35, "c": 5.011}, "sites": [["Zn", "2a", 0, 0.1536, 0], ["Zn", "4b", 0.2476, 0.3283, 0.4979], ["Be", "2a", 0, 0.8273, 0.4966], ["O", "2a", 0, 0.1199, 0.6066], ["O", "2a", 0, 0.8229, 0.1689], ["O", "4b", 0.2231, 0.6817, 0.6047]], "relaxed_in": "r²SCAN", "starting_structure": "a calculated one from the Alexandria database"}, "ground_state": {"method": "r²SCAN", "program": "our DFT code", "energy_above_hull_meV_per_atom": 23, "magnetic_order": "none"}, "notes_on_the_results": {"notes": ["Charges from +2 to −2 were calculated, in a supercell of 64 atoms whose images lie 9.6 Å apart. There, at one mean-value k-point, away from Γ, VASP relaxed 17 defect structures with PBEsol, and then, with r²SCAN, the best at each charge that the defect held. A relaxation stops, often at its first step in the second functional, once it is predicted to gain under 4 meV more in the first or 8 meV in the second, and that gain is counted. One that runs out of steps may have up to 50 meV left. The size correction (after Kumagai and Oba) uses a static permittivity of 8.3 to 9.0 by axis. Of two sites it is on the one that is lowest at a charge of 0, by 0.18 eV in PBEsol. Its other charges were started only there, and on another site its levels may differ.", "The defect is neutral at every Fermi level, with no level found in the gap. No positive state was found to be stable in the gap. No negative state was found to be stable in the gap.", "Counting from the valence-band top, the study from r²SCAN's energies, in the same gap, has no level in the gap.", "At a charge of 0, it has 4 O at 1.68 to 1.73 Å, where Zn had 4 O at 1.95 to 1.98 Å.", "HSE06 often makes so wide a gap too narrow, by a few tenths of an eV or, in the widest, by over 2 eV, so levels may lie further from one edge or both than is given, and one just inside the true gap may be missed.", "The remaining notes are on the crystal's structure and ground state.", "Learned potentials relaxed some other structures of this formula and put them higher, and DFT didn't calculate them, so one may still be lower."], "on_the_method": {"known_error": "This sort of defect wasn't checked systematically, but donors' levels deeper than 0.1 eV were 0.3 eV from measured ones on average, and anion vacancies' 0.5 eV."}}, "run_times": {"this_property": ["Our DFT code, r²SCAN single point (16 atoms, 72 k-points): 12 s on 4 vCPUs (AMD EPYC).", "Our DFT code, HSE06 single point (16 atoms, 64 k-points): 37 s on 16 vCPUs (AMD EPYC).", "Our DFT code, r²SCAN single point with band energies (16 atoms, 108 k-points, bands at 4 k-points): 17 s on 4 vCPUs (AMD EPYC).", "Our DFT code, r²SCAN DFPT Γ-point phonons, permittivity and Born charges with their ground state (16 atoms, 96 k-points, further k-points of its own for the field's response): 62 s on 16 vCPUs (AMD EPYC).", "pydefect, finite-size charge corrections, 16 runs: 2 to 3 s each on 4 vCPUs (AMD EPYC), summing to 41 s.", "Its runs, timed or not, include those on the perfect crystal, and the semilocal search for the defect's structures."]}}